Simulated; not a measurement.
{"formula": "Ru2B3", "space_group": "P6_3/mmc", "property": "Raman spectrum", "method": {"name": "harmonic modes at Γ, from force constants by perturbation theory in r²SCAN", "program": "The DFT code, with our own scripts for the modes and their symmetries", "known_error": "In our tests on 8 metals, half of 23 measured Raman lines were met within 2.1%, but three were 13 to 15% off."}, "notes": ["The lines' areas aren't calculated.", "The k-points can move a metal's low modes far: in our tests a denser mesh raised one by half in one metal, and made a large imaginary one real in another."], "caution": "Some of these results are doubtful; see the notes after them.", "values": {"lines_allowed_by_symmetry": 7, "strongest_line_cm-1": null, "strongest_line_percent_of_area": null, "strongest_line_efficiency_1e-9_per_cm_per_sr": null, "total_efficiency_1e-9_per_cm_per_sr": null, "lines": [{"frequency_cm-1": 124, "symmetry": "E2g", "kinetic_energy_and_motion": "Ru 92%"}, {"frequency_cm-1": 190, "symmetry": "E1g", "kinetic_energy_and_motion": "Ru 99%"}, {"frequency_cm-1": 314, "symmetry": "A1g", "kinetic_energy_and_motion": "Ru 100%"}, {"frequency_cm-1": 518, "symmetry": "E2g", "kinetic_energy_and_motion": "B 94%"}, {"frequency_cm-1": 680, "symmetry": "E1g", "kinetic_energy_and_motion": "B 99%; stretches B–B"}, {"frequency_cm-1": 683, "symmetry": "E2g", "kinetic_energy_and_motion": "B 98%; stretches B–B"}, {"frequency_cm-1": 717, "symmetry": "A1g", "kinetic_energy_and_motion": "B 100%; stretches B–B"}], "optical_modes_by_where_symmetry_allows_them": {"Raman": "2A1g + 2E1g + 3E2g", "infrared": "2A2u + 2E1u", "neither Raman nor infrared": "3B1g + 2B2u + 2E2u"}}, "structure": {"cell": {"a": 2.91, "c": 12.758}, "sites": [["Ru", "4f", "1/3", "2/3", 0.6399], ["B", "2c", "1/3", "2/3", 0.25], ["B", "4f", "1/3", "2/3", 0.0309]], "relaxed_in": "r²SCAN", "starting_structure": "a measured one from the Crystallography Open Database"}, "ground_state": {"method": "r²SCAN", "program": "dft", "energy_above_hull_meV_per_atom": 0, "magnetic_order": "none"}, "notes_on_the_results": {"notes": ["In r²SCAN the crystal has no gap, so any laser would be in resonance.", "A separate calculation of its harmonic spectrum, by frozen waves, found no imaginary mode at its own wavevectors."]}, "run_times": {"this_property": ["r²SCAN DFPT Γ-point phonons with their ground state (10 atoms, 1,156 k-points): 2.4 min on 16 vCPUs (AMD EPYC)."]}}